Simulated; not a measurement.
{"material": "amorphous Si₇₀Na₃₀ oxide", "nominal_atomic_percent": {"Na": 11.76, "O": 60.78, "Si": 27.45}, "how_its_cells_were_made": "The learned potential PET-MAD-S 1.6 cooled 6 melts of about 102 atoms (starting temperature 3600 to 4100 K) at 79 to 90 K/ps, with its pressure corrected to DFT's, to 45% of their starting temperature, and then to 300 K in a few ps. VASP, in r²SCAN+rVV10 without spin, then relaxed each glass's atoms and volume at 0 K. Springs kept the hot anions from pairing. So fast a quench leaves more disorder than a real glass has, and the composition may really crystallise or unmix.", "cell": "Number 6 of 6. One cell's values scatter about the glass's.", "atoms_in_the_cell": {"Na": 12, "O": 62, "Si": 28}, "structure": {"method": "A learned potential's quench, last relaxed in r²SCAN+rVV10 by our DFT code.", "cubic_cell_side_angstrom": 11.447, "positions_angstrom": {"Na": [[1.41, 5.56, 8.25], [10.61, 10.23, 1.49], [1.99, 8.28, 9.7], [4.78, 10.7, 10.99], [8.68, 7.09, 3.21], [7.1, 1.54, 1.57], [8.57, 3.31, 5.11], [6.31, 3.72, 7.96], [3.99, 2.75, 1.31], [7.06, 4.35, 2.87], [5.04, 9.55, 5.04], [9.42, 7.02, 11.23]], "O": [[7.9, 5.53, 4.7], [6.15, 1.41, 6.15], [1.29, 4.05, 3.03], [6.02, 3.58, 1.11], [1.34, 10.79, 4.37], [3.21, 6.13, 5.89], [1.76, 3.05, 7.22], [9.69, 3.48, 9.69], [5.15, 8.74, 0.86], [8.73, 0.4, 8.07], [7.13, 3.64, 10.16], [0.91, 8.8, 2.82], [2.72, 0.97, 2.69], [8.98, 3.14, 0.72], [9.29, 0.55, 5.45], [11.29, 8.32, 0.44], [10.95, 1.61, 7.18], [10.65, 10.41, 7.05], [2.66, 4.51, 0.79], [11.38, 3.45, 5.28], [4.2, 8.31, 7.0], [2.44, 6.06, 10.08], [10.11, 3.58, 3.01], [3.6, 9.85, 9.26], [9.26, 5.87, 8.72], [5.22, 10.6, 7.25], [4.79, 5.28, 3.87], [6.67, 5.89, 11.21], [6.37, 6.82, 2.17], [3.94, 1.56, 7.46], [4.84, 0.54, 4.04], [8.43, 3.71, 7.31], [11.03, 4.26, 7.69], [0.37, 1.61, 3.51], [6.03, 7.38, 4.74], [9.19, 5.66, 1.6], [10.05, 7.77, 7.1], [7.53, 7.01, 6.98], [7.19, 8.19, 11.29], [2.49, 8.5, 0.87], [2.36, 1.49, 5.27], [4.6, 4.38, 10.44], [3.88, 3.57, 5.73], [3.77, 10.06, 2.64], [4.4, 6.5, 0.44], [2.55, 8.56, 5.07], [8.25, 1.34, 10.49], [3.99, 7.6, 2.98], [11.41, 8.67, 5.15], [5.9, 8.6, 8.94], [1.18, 6.41, 1.86], [6.24, 1.09, 8.73], [5.72, 5.29, 6.31], [4.96, 0.65, 1.31], [1.64, 7.61, 7.49], [7.04, 2.17, 3.77], [8.51, 8.31, 9.08], [8.93, 9.4, 5.33], [9.22, 10.74, 2.99], [11.4, 4.29, 0.83], [7.34, 10.49, 9.97], [7.05, 10.98, 4.55]], "Si": [[4.17, 0.19, 2.59], [3.83, 8.68, 1.77], [7.19, 8.87, 9.84], [4.34, 5.09, 5.45], [5.3, 6.77, 3.39], [7.67, 0.46, 9.27], [8.81, 7.21, 7.93], [6.07, 4.38, 11.2], [8.52, 2.94, 10.63], [9.89, 4.27, 1.51], [8.68, 10.78, 4.45], [6.33, 1.01, 4.56], [5.36, 0.75, 7.39], [6.91, 6.27, 5.68], [1.71, 0.83, 3.95], [4.62, 9.34, 8.2], [1.29, 4.84, 1.58], [9.5, 4.3, 8.28], [1.03, 7.97, 1.41], [0.08, 3.19, 3.69], [1.24, 9.18, 4.35], [3.01, 2.4, 6.42], [9.9, 0.4, 6.94], [0.18, 3.03, 6.83], [3.47, 5.44, 11.06], [2.79, 7.65, 6.44], [5.95, 7.2, 0.55], [10.28, 9.07, 6.19]]}}, "density": {"method": "The volume that VASP's r²SCAN+rVV10 gave after the learned potential's quench.", "known_error": "It was 4% from the measured density (root mean square) in 45 oxide glasses and dense films.", "g_per_cm3": 2.27}, "thermal_conductivity": {"method": "Calculated by the harmonic theory of Allen and Feldman, in r²SCAN+rVV10 without spin, by our plane-wave PAW DFT code. That relaxed the cell's atoms again at its volume, to 0.003 eV/Å, and found its force constants by perturbation theory, at 500 eV and Γ. They were interpolated to 4×4×4 wavevectors, with the long-ranged forces of the Born charges. A mode's diffusivity sums its couplings to the others by the heat flux, and we gave that sum's delta function a Gaussian's standard deviation of 1.3 meV, which is four spacings of the lower half of the modes. The modes have Bose–Einstein statistics, and the structure is frozen at every temperature. Anharmonicity, the long free paths of sound waves, any electrons' heat and a film's interfaces are left out.", "known_error": "It usually reads low, and it failed its check on films. For about 55 bulk oxide glasses at room temperature, it gave a median 0.8 of the measured value, and 0.65 to 1.1 for eight in ten. About a quarter of those were measured as diffusivities, which we multiplied by our own heat capacities. For 19 oxide and nitride films the median was 0.8 too, but that range was 0.5 to 1.6, and it predicted the changes between one laboratory's films no better than assuming none. In–Zn and In–Ga–Zn oxides read 0.45 to 0.75, and no oxide of Hf or Zr could be checked. Other temperatures are nearly unchecked, and the cold values can be much lower still, as Si₃N₄'s was at 100 K.", "at_300_k_w_per_m_k": 0.807, "along_x_y_and_z_at_300_k_w_per_m_k": [0.783, 0.963, 0.675], "by_temperature_w_per_m_k": {"100 K": 0.427, "150 K": 0.577, "200 K": 0.679, "250 K": 0.752, "300 K": 0.807, "400 K": 0.884, "500 K": 0.932, "600 K": 0.964}}, "dielectric_response": {"method": "Perturbation theory in r²SCAN+rVV10 by our DFT code, on a shifted 2×2×2 mesh, with the ions' part from the harmonic modes at Γ. One soft mode can dominate that part in a cell.", "known_error": "These weren't themselves checked against measurements. In 356 oxide cells both constants were a median 2% above those of a method in VASP, whose static constant erred by about 25% against measured oxides. That one was 1.6 to 1.8 times too high for five of nine films with much La or Zr, and only 0.4 to 0.6 of the four highest measured constants, those of Nb₂O₅, SrTa₂O₆, LaLuO₃ and a bismuth borate.", "electronic_dielectric_constant": 2.16, "static_dielectric_constant": 5.7, "mean_born_charges_e": {"Na": 1.07, "O": -1.59, "Si": 3.07}}, "run_times": ["r²SCAN+rVV10 relaxation, perturbation theory with a field and Allen–Feldman sums in our DFT code (102 atoms): 517 s on 16 vCPUs (AMD EPYC)."]}